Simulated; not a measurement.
{"title": "Further dissociation, on bare Mo(110): first WF₆ dissociates at its bond to F; and in this step the fragment gives F to the face", "sort": "further dissociation", "process": "Steps of this sort occur in chemical vapour and atomic layer deposition. These molecules and this surface are one of many combinations that were calculated for comparison, and need not be a working process.", "equation": "WF₅* → WF₄* + F*", "notation": "A star marks what is bound to the surface.", "surface": "bare Mo(110), carrying the product of WF₆ → WF₅* + F*. Its W atom is bonded to four Mo of the face's own", "molecules": ["WF₆, tungsten hexafluoride"], "series": [{"series": "on several surfaces: first WF₆ dissociates at its bond to F; and in this step the fragment gives F to the face", "what_changes": "the surface", "here": "bare Mo(110)"}, {"series": "on bare Mo(110): first WL₆ dissociates at its bond to L; and in this step the fragment gives L to the face", "what_changes": "the ligand L", "here": "F"}, {"series": "on bare Mo(110): WF₆ loses one F after another, the first as it arrives from the gas", "what_changes": "the number of ligands already lost", "here": 1}], "method": {"slab": "The slab was cut from the bulk crystal, with 4 atomic layers. The lowest 2 are held at the bulk's places. The cell has r²SCAN+rVV10's own lattice constants. For this record DFT relaxed all but the 32 held atoms of the slab's 71 (Mo₆₄WF₆), in a periodic cell of 10.89 by 10.89 Å at 109° (1.12 nm²) that is 22.5 Å high.", "dft": "Plane-wave PAW DFT in our DFT code, with a cutoff of 570 eV (around which the plane waves fade out), a 3×3 mesh of k-points centred on Γ, Gaussian smearing of 0.2 eV and a dipole correction. Structures were converged on r²SCAN+rVV10's own forces, to 0.03 eV/Å unless a doubt says otherwise, by our optimiser, in which a learned potential only chooses the next point. Each energy is then a single point with a search for lower electronic states, magnetic ones included. The values in rev-vdW-DF2 and RPBE are such single points on r²SCAN+rVV10's structures, and not those methods' own minima or saddles. RPBE has no dispersion term, so can put a state that dispersion binds, as it does a large adsorbed molecule, far too high.", "search": "Paths were searched with the potential PET-MAD (PET-MAD-S 1.6, learned from r²SCAN without spin), with D3(BJ) added. From 12 choices of reacting atoms it relaxed 204 poses with the bonds half made, tried to climb from 27 of them to saddles, and drove the bonds from 20 other starts, and found 43 paths, repeats included. The choices were of these sorts: towards a Mo atom bonded to one F, ten Mo and one W; towards a Mo atom bonded to ten Mo. A second learned potential made 144 further searches for saddles. The path that is given began as the second potential's proposal. 9 of the lowest paths were then tried in DFT. The record gives one that runs downhill from the gas if there is one, and otherwise the lowest, preferring those without side reactions. Each saddle has a negative curvature in DFT, and was followed down on both sides. A lower path, or another reaction altogether, may exist.", "zero_point_terms": "They are harmonic, from the vibrations of 7 atoms at and around the reacting bonds, with all the others held. Each is for r²SCAN+rVV10's own states, and needn't suit a method whose value is between others.", "warnings": "The optimiser's points go through the program's interface for dynamics, which can warn of a trajectory's energy whenever the search jumps to an unrelated structure. A real change of electronic state at a given structure shows against its single point, and is then listed as a doubt."}, "known_errors": ["This sort of step hasn't been checked against measurements. Where 17 of our saddles' energies from the gas were set against experiments, mostly for small molecules on silicon and metals, r²SCAN+rVV10 was off by 0.38 eV on average (70% of their mean size), and too low in 16. On the same structures the error was 0.30 eV (55%) in rev-vdW-DF2, 0.28 eV (51%) in RPBE.", "In 97 random steps of this kind, searched with one potential, a second search with twice the tries found a path more than 0.1 eV lower, or one with no barrier, in 16, where barriers averaged 0.9 eV. Three slower ones hadn't ended, and neither search can find a mechanism that wasn't among its routes.", "On our structures, mostly of non-metals, VASP's single points repeated 133 of r²SCAN+rVV10's barriers to 0.008 eV on average (1% of their mean size), and 159 reaction energies to 0.012 eV (1%). A finer k-mesh moved such values by under 0.01 eV on average (under 1%), and by 0.17 eV at most.", "Energies are electronic ones, extrapolated to no smearing, with no zero-point, thermal or entropy terms and no spin–orbit coupling. They hold for this slab and coverage, and the slab's size wasn't varied for this case."], "reacting_bonds": {"site_and_mechanism": "towards a Mo atom bonded to one F, ten Mo and one W (as the search began, since a pair that it drew together doesn't meet on the path)", "bonds_to_break": ["W65–F67"], "pairs_that_the_search_drew_together": ["F67–Mo52"]}, "outcome": "One saddle was found on the path.", "values": [{"quantity": "barrier", "definition": "The energy of the saddle less that of the surface before the step. The path itself starts 0.14 eV above the latter, and no barrier between those two was calculated.", "eV": {"r²SCAN+rVV10": 0.15, "rev-vdW-DF2": 0.13, "RPBE": 0.22}, "agreement": "The slab's 2 methods with dispersion span 0.02 eV, or 13% of r²SCAN+rVV10's value.", "zero_point_term_to_add_eV": {"r²SCAN+rVV10": 0.0}}, {"quantity": "reverse barrier", "definition": "The energy of the saddle less that of the path's end.", "eV": {"r²SCAN+rVV10": 0.78, "rev-vdW-DF2": 0.76, "RPBE": 0.83}, "agreement": "The slab's 2 methods with dispersion span 0.02 eV, or 3% of r²SCAN+rVV10's value.", "zero_point_term_to_add_eV": {"r²SCAN+rVV10": 0.02}}, {"quantity": "reaction energy", "definition": "The energy of the path's end less that of the surface before the step. It's negative where the step releases energy. The product is the minimum in which this path ends, and may not be the lowest.", "eV": {"r²SCAN+rVV10": -0.63, "rev-vdW-DF2": -0.63, "RPBE": -0.61}, "agreement": "The slab's 2 methods with dispersion agree on the sign, and span 0.00 eV, or 0% of r²SCAN+rVV10's value. RPBE, without dispersion, has the same sign as r²SCAN+rVV10.", "zero_point_term_to_add_eV": {"r²SCAN+rVV10": -0.02}}], "rate_constants": {"about": "log₁₀ of rates in s⁻¹ over one saddle at one site, by harmonic transition-state theory. Each takes its method's energies, and r²SCAN+rVV10's quantum vibrations of the atoms that the zero-point terms cover, with those under 50 cm⁻¹ raised to that. The spread is that of the methods with dispersion. It isn't the whole error, since tunnelling, other paths, anharmonic motion and the other atoms' entropy are left out. None is given where a barrier is too low for the theory, or from a molecule that the method binds by under 3kT. They haven't been checked against measurements, and aren't rates of growth or etching.", "tables": [{"of": "From the surface before the step over the saddle.", "rates": [{"celsius": 100, "log10_per_second": {"r²SCAN+rVV10": 10.2, "rev-vdW-DF2": 10.4, "RPBE": 9.2}, "spread_in_decades": 0.2}, {"celsius": 200, "log10_per_second": {"r²SCAN+rVV10": 10.6, "rev-vdW-DF2": 10.8, "RPBE": 9.8}, "spread_in_decades": 0.2}, {"celsius": 300, "log10_per_second": {"r²SCAN+rVV10": 10.9, "rev-vdW-DF2": 11.0, "RPBE": 10.2}, "spread_in_decades": 0.1}, {"celsius": 400, "log10_per_second": {"r²SCAN+rVV10": 11.1, "rev-vdW-DF2": 11.2, "RPBE": 10.5}, "spread_in_decades": 0.1}]}, {"of": "Backwards from the path's end over the saddle.", "rates": [{"celsius": 100, "log10_per_second": {"r²SCAN+rVV10": 1.0, "rev-vdW-DF2": 1.1, "RPBE": 0.2}, "spread_in_decades": 0.1}, {"celsius": 200, "log10_per_second": {"r²SCAN+rVV10": 3.2, "rev-vdW-DF2": 3.3, "RPBE": 2.6}, "spread_in_decades": 0.1}, {"celsius": 300, "log10_per_second": {"r²SCAN+rVV10": 4.6, "rev-vdW-DF2": 4.8, "RPBE": 4.1}, "spread_in_decades": 0.2}, {"celsius": 400, "log10_per_second": {"r²SCAN+rVV10": 5.6, "rev-vdW-DF2": 5.8, "RPBE": 5.2}, "spread_in_decades": 0.2}]}]}, "notes": ["A separate search over sites and conformers found no product of this equation alone that lies more than 0.05 eV below this path's."], "states": {"about": "All of these are r²SCAN+rVV10's, unless a key names another method. An atom's number is its place in the cell, and a bonded neighbour is any atom within about 1.3 times the sum of the covalent radii, which at a saddle can be a mere contact. Energies count from the surface before the step, with any arriving gas far away. An imaginary wavenumber is from DFT's curvature along a direction that the optimiser's model gave, so its size is a lower limit. A d band's centre is taken from 10 eV below the Fermi level to 5 eV above. The dipole is the whole cell's, and is positive where its positive end is on top.", "in_order": [{"state": "the surface before the step", "is": "a minimum", "energy_eV": 0.0, "lengths_Å": {"W65–F67": 1.91, "F67–Mo52": 4.3}, "bonded_neighbours_Å": {"Mo52": "F71 2.20, W65 2.64, 10 Mo at 2.66 to 3.34", "W65": "F67 1.91, F68 1.97, F71 1.98, F69 1.98, F70 1.98, Mo52 2.64, Mo53 2.65, Mo56 2.92, Mo49 2.92", "F67": "W65 1.91"}, "bader_charges_e": {"Mo52": 0.19, "W65": 2.07, "F67": -0.64}, "work_function_eV": 5.59, "d_band_centres_from_the_fermi_level_eV": {"Mo52": -0.46, "W65": -0.41}, "dipole_e_Å": -0.47}, {"state": "the path's start", "is": "a minimum", "energy_eV": 0.14, "lengths_Å": {"W65–F67": 2.22, "F67–Mo52": 2.92}, "other_bonds_since_the_reactants": "Mo51–F67 formed, and Mo52–F71 parted"}, {"state": "the saddle", "is": "a saddle", "energy_eV": 0.15, "lengths_Å": {"W65–F67": 2.47, "F67–Mo52": 2.99}, "imaginary_wavenumber_per_cm": 107, "bonded_neighbours_Å": {"Mo52": "W65 2.42, 10 Mo at 2.60 to 3.17", "W65": "F71 1.85, F69 1.96, F70 2.01, F68 2.02, F67 2.47, Mo52 2.42, Mo56 3.11, Mo53 3.14, Mo49 3.22", "F67": "Mo51 2.02, W65 2.47"}, "bader_charges_e": {"Mo52": 0.03, "W65": 1.85, "F67": -0.71}, "work_function_eV": 4.99, "dipole_e_Å": -0.1, "other_bonds_since_the_reactants": "Mo51–F67 formed, and Mo52–F71 parted"}, {"state": "the path's end", "is": "a minimum", "energy_eV": -0.63, "lengths_Å": {"W65–F67": 4.16, "F67–Mo52": 3.98}, "bonded_neighbours_Å": {"Mo52": "W65 2.49, 10 Mo at 2.64 to 3.20", "W65": "F71 1.85, F69 1.96, F70 1.96, F68 1.99, Mo52 2.49, Mo53 2.92, Mo49 3.05, Mo56 3.06", "F67": "Mo51 2.10, Mo55 2.16"}, "bader_charges_e": {"Mo52": 0.07, "W65": 1.7, "F67": -0.73}, "work_function_eV": 4.88, "dipole_e_Å": -0.04, "other_bonds_since_the_reactants": "Mo51–F67 and Mo55–F67 formed, and Mo52–F71 parted"}]}, "structures": {"about": "Positions in Å of the reacting groups and the atoms that hold them, with the vacuum along +z. The slab is periodic in its plane, so two bonded atoms may be printed a cell apart. The minima and saddles are r²SCAN+rVV10's.", "the path's start": "Mo51 5.41 0.06 12.79; Mo52 4.52 2.59 12.47; Mo55 8.21 0.00 12.57; W65 5.14 3.12 14.74; F67 5.29 0.90 14.72", "the saddle": "Mo51 5.40 0.04 12.80; Mo52 4.53 2.60 12.49; Mo55 8.21 0.00 12.57; W65 5.15 3.21 14.75; F67 5.35 0.75 14.69", "the path's end": "Mo51 5.37 0.05 12.63; Mo52 4.54 2.57 12.54; Mo55 8.22 -0.05 12.65; W65 5.24 3.53 14.73; F67 6.73 -0.31 14.19"}, "run_times": ["search for the lowest product with the learned potential PET-MAD and D3(BJ), 2 runs (71 atoms): 154 to 489 s each on 16 vCPUs (AMD EPYC).", "first guesses at the step's saddles with the learned potential PET-MAD and D3(BJ), 2 runs (71 atoms): 201 to 235 s each on 16 vCPUs (AMD EPYC).", "relaxations with a learned potential, and not DFT, 2 runs (71 atoms): 24 to 56 s each on one shared H100.", "checks of the proposed structures with the learned potential PET-MAD and D3(BJ), 3 runs (71 atoms): 16 to 106 s each on 8 vCPUs (AMD EPYC).", "r²SCAN+rVV10 relaxation in our DFT code, with the learned potential PET-MAD choosing the steps, 10 runs (64 to 71 atoms): 203 to 424 s each on 16 vCPUs (AMD EPYC, Intel Xeon).", "r²SCAN+rVV10 single point in our DFT code, with a search for lower electronic states, 13 runs (64 to 71 atoms): 524 to 1,033 s each on 16 vCPUs (AMD EPYC, Intel Xeon).", "r²SCAN+rVV10 relaxation of a molecule in our DFT code, with the learned potential PET-MAD choosing the steps (7 atoms): 19 s on 8 vCPUs (AMD EPYC).", "r²SCAN+rVV10 single point of a molecule in our DFT code, with a search for lower electronic states (7 atoms): 31 s on 8 vCPUs (AMD EPYC).", "search for the step's paths with the learned potential PET-MAD and D3(BJ) (71 atoms): 1,795 s on 16 vCPUs (AMD EPYC).", "searches for saddles and their ends with a learned potential, and not DFT, 3 runs (71 atoms): 15 to 137 s each on one shared H100.", "turning groups about their bonds, with no energies: 2 s on 4 vCPUs (Intel Xeon).", "r²SCAN+rVV10 search for saddles and their ends in our DFT code, with the learned potential PET-MAD choosing the steps (71 atoms): 6,807 s on 16 vCPUs (AMD EPYC).", "rev-vdW-DF2 single point in our DFT code, with a search for lower electronic states (71 atoms): 261 s on 16 vCPUs (AMD EPYC).", "RPBE single point in our DFT code, with a search for lower electronic states (71 atoms): 482 s on 16 vCPUs (AMD EPYC).", "rev-vdW-DF2 single points on 2 structures in our DFT code, with a search for lower electronic states (71 atoms): 684 s on 16 vCPUs (AMD EPYC).", "RPBE single points on 2 structures in our DFT code, with a search for lower electronic states (71 atoms): 810 s on 16 vCPUs (Intel Xeon).", "r²SCAN+rVV10 force constants by finite differences in our DFT code, 3 runs (71 atoms): 1,550 to 2,096 s each on 16 vCPUs (AMD EPYC)."]}